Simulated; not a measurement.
{"formula": "Mn2Fe", "space_group": "C2/c", "property": "Bader charges", "method": {"name": "r²SCAN, with Bader's analysis of the density", "program": "our DFT code", "known_error": "In our tests on over 100 crystals, our DFT code's and VASP's mean charges of an element differed by 0.01 e in the median, and by about 0.3 e at most, in perchlorates, where our DFT code's match a calculation with all the electrons."}, "notes": ["A Bader charge is not an oxidation state: in a salt it's usually smaller, and in an alloy it also counts how the atoms share the space.", "Our own script averages the atoms' charges, and gives any maximum of the density on a bond between two like atoms of a non-metal or metalloid to those atoms.", "Electrons between the atoms, as in an electride, count as an atom's unless the density has a maximum there.", "The remaining notes are on the crystal's structure and ground state.", "r²SCAN puts the magnetic metals Cr, Fe and Co too low in energy beside many of their compounds, so one that has been made can seem unstable, most of all where that element is among its competing phases.", "r²SCAN can give a metal moments that are too large, or that the real one lacks, and can choose the wrong order.", "r²SCAN's large moments on Mn made several metals' volumes over 5% too large in our tests."], "caution": "The crystal's structure or ground state is in some doubt; see the notes after the results.", "values": {"mean_charges_e": {"Mn": 0.15, "Fe": -0.3}, "mean_basin_volumes_Å3": {"Mn": 12.6, "Fe": 13.5}}, "structure": {"cell": {"a": 7.988, "b": 4.529, "c": 5.03, "beta": 121.46}, "sites": [["Mn", "8f", 0.1669, 0.0885, 0.252], ["Fe", "4e", 0, 0.579, 0.25]], "relaxed_in": "r²SCAN", "starting_structure": "a calculated one from the Alexandria database"}, "ground_state": {"method": "r²SCAN", "program": "our DFT code", "energy_above_hull_meV_per_atom": 133, "magnetic_order": "antiferromagnetic"}, "notes_on_the_results": {"notes": ["The remaining notes are on the crystal's structure and ground state.", "Another structure of this formula, one from Alexandria in space group I4/mmm, lies 83 meV per atom below the crystal.", "In its magnetic order, a distortion strains the crystal by up to 2.4% and shifts atoms by up to 0.05 Å, which is averaged out in the structure that is given."]}, "run_times": {"this_property": ["Our DFT code, r²SCAN single point with Bader charges (12 atoms, 576 k-points, spin-polarised): 80 s on 16 vCPUs (AMD EPYC)."]}}